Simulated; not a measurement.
{"formula": "XeNO3F", "space_group": "P2_1/c", "property": "band gap under pressure", "method": {"name": "r²SCAN+rVV10, from cells of slightly less and more volume with the shape and atoms relaxed, at 0 K", "program": "dft", "known_error": "In our tests of r²SCAN on nine mostly stiff crystals without moments, the gap's dE/d ln V was on average 1.0 eV from the measured one and its dE/dP 7 meV per GPa, though a soft crystal's error per GPa can be many times that."}, "notes": ["Its molecules, chains or layers are only weakly bound to one another, so the modulus, and any slope per GPa, is rough.", "The slopes leave out spin–orbit coupling, which can change them.", "The remaining notes are on the crystal's structure and ground state.", "In a crystal of molecules, the gap in r²SCAN+rVV10 was typically 35 to 45% narrower than by G₀W₀ in our tests."], "caution": "Some of these results are doubtful; see the notes after them.", "structure": {"cell": {"a": 4.676, "b": 8.668, "c": 9.316, "beta": 91.07}, "sites": [["Xe", "4e", 0.1575, 0.042, 0.2773], ["N", "4e", 0.4871, 0.1837, 0.0393], ["O", "4e", 0.2897, 0.1245, 0.9731], ["O", "4e", 0.3218, 0.7382, 0.0082], ["O", "4e", 0.4909, 0.663, 0.3161], ["F", "4e", 0.1683, 0.0678, 0.6277]], "relaxed_in": "r²SCAN+rVV10", "starting_structure": "a measured one from the Crystallography Open Database"}, "values": {"gap_slope_with_pressure_meV_per_GPa": 24.1, "gap_slope_with_log_volume_eV": -0.39, "least_direct_gap_slope_with_log_volume_eV": -0.29, "hydrostatic_bulk_modulus_GPa": 16.0}, "ground_state": {"method": "r²SCAN+rVV10", "program": "dft", "energy_above_hull_meV_per_atom": 176, "band_gap_eV": 3.12, "band_gap_with_spin_orbit_eV": 3.15, "magnetic_order": "none"}, "notes_on_the_results": {"notes": ["With 2% less and more volume (steps of 0.02 in ln V), and the shape and atoms relaxed, the pressure changes by +0.35 and −0.29 GPa, which is a bulk modulus of 16.0 GPa. Each 1% of volume changes a by 0.29%, b by 0.37% and c by 0.33%, and the angles too.", "The r²SCAN+rVV10 gap changes by +8 meV when squeezed and by −7 meV when stretched, so dE/d ln V is −0.39 eV and dE/dP is 24.1 meV per GPa.", "The least direct gap changes by +6 meV when squeezed and by −5 meV when stretched, so its dE/d ln V is −0.29 eV and its dE/dP is 18.3 meV per GPa.", "A slope of under 1 eV in the volume is within the method's error, so even its sign is unsure."]}, "run_times": {"this_property": ["r²SCAN+rVV10 relaxation in a fixed cell, 9 runs (24 atoms, 96 k-points): from 22 s (1 step) to 3.1 min (9 steps) on 16 vCPUs (AMD EPYC), summing to 13 min.", "r²SCAN+rVV10 single point with band energies, 3 runs (24 atoms, 24 k-points): from 11 s (bands at 49 k-points) to 14 s (bands at 59 k-points) on 16 vCPUs (AMD EPYC), summing to 38 s.", "Together these used 3.7 vCPU-hours."]}}